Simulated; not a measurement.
{"formula": "C20H16", "space_group": "P-1", "property": "spin–orbit splittings at the band edges", "method": {"name": "r²SCAN with spin–orbit coupling", "program": "dft", "known_error": "In our tests on 11 semiconductors with no atom heavier than tellurium, r²SCAN's split-off energies were typically 5% under the measured ones (in Carrier and Wei, arXiv:cond-mat/0403409), while its gaps are usually too narrow, and its spin splittings have had only one test against measurement (Sakano et al., arXiv:1205.3005)."}, "notes": ["The bands, and so the gap, were made self-consistent with spin–orbit coupling, with no atom moved.", "The crystal has an inversion, which with time reversal keeps every level twofold, so no band's spins are split.", "Coordinates of k are in the reciprocal axes of the conventional cell.", "The remaining notes are on the crystal's structure and ground state.", "In a crystal of molecules, the gap in r²SCAN+rVV10 was typically 35 to 45% narrower than by G₀W₀ in our tests."], "structure": {"cell": {"a": 7.495, "b": 7.689, "c": 12.196, "alpha": 78.5, "beta": 72.27, "gamma": 74.22}, "sites": [["C", "2i", 0.0144, 0.1269, 0.1478], ["C", "2i", 0.0164, 0.7496, 0.5816], ["C", "2i", 0.0463, 0.2556, 0.5138], ["C", "2i", 0.0556, 0.124, 0.2366], ["C", "2i", 0.1008, 0.1242, 0.3413], ["C", "2i", 0.1905, 0.1172, 0.5467], ["C", "2i", 0.2018, 0.6272, 0.2014], ["C", "2i", 0.217, 0.654, 0.5878], ["C", "2i", 0.2148, 0.5156, 0.0192], ["C", "2i", 0.2469, 0.9855, 0.375], ["C", "2i", 0.2467, 0.6454, 0.0714], ["C", "2i", 0.2772, 0.9685, 0.4841], ["C", "2i", 0.2808, 0.2006, 0.831], ["C", "2i", 0.3004, 0.3311, 0.8635], ["C", "2i", 0.3192, 0.4826, 0.9058], ["C", "2i", 0.3528, 0.769, 0.9998], ["C", "2i", 0.3633, 0.7863, 0.5416], ["C", "2i", 0.3727, 0.4949, 0.2515], ["C", "2i", 0.4572, 0.7369, 0.8872], ["C", "2i", 0.4588, 0.5828, 0.8427], ["H", "2i", 0.0336, 0.641, 0.4295], ["H", "2i", 0.0202, 0.8636, 0.9321], ["H", "2i", 0.0734, 0.5719, 0.2402], ["H", "2i", 0.1238, 0.4244, 0.0705], ["H", "2i", 0.1709, 0.7609, 0.2295], ["H", "2i", 0.2218, 0.5955, 0.6765], ["H", "2i", 0.2208, 0.1151, 0.6284], ["H", "2i", 0.2678, 0.5424, 0.5347], ["H", "2i", 0.2611, 0.083, 0.8065], ["H", "2i", 0.3233, 0.8799, 0.3193], ["H", "2i", 0.3157, 0.385, 0.3115], ["H", "2i", 0.3705, 0.8796, 0.0358], ["H", "2i", 0.4073, 0.8057, 0.615], ["H", "2i", 0.4167, 0.5717, 0.3012], ["H", "2i", 0.443, 0.1784, 0.162], ["H", "2i", 0.4915, 0.7169, 0.4815]], "relaxed_in": "r²SCAN+rVV10", "starting_structure": "a measured one from the Crystallography Open Database"}, "values": {"r²SCAN_gap_without_the_coupling_eV": 3.04, "r²SCAN_gap_with_the_coupling_eV": 3.04, "valence_top_at": "zone-boundary point k = (0.5, 0, 0.5)", "conduction_bottom_at": "near k = (0.29, 0.17, 0.33)", "valence_spin_splitting_meV": 0, "valence_spin_splitting_coefficient_α_eV_Å": 0, "conduction_spin_splitting_meV": 0, "conduction_spin_splitting_coefficient_α_eV_Å": 0}, "ground_state": {"method": "r²SCAN+rVV10", "program": "dft", "energy_above_hull_meV_per_atom": 277, "magnetic_order": "none"}, "notes_on_the_results": {"notes": ["Without the coupling, neither edge is a threefold level that lies clear of the other bands, so no split-off energy is given.", "The remaining notes are on the crystal's structure and ground state.", "Its volume ends 5% smaller than in the measured structure from which it began. The calculation leaves out thermal and zero-point expansion."]}, "run_times": {"this_property": ["r²SCAN single point, 2 runs (72 atoms): 6 s (18 k-points) and 13 s (75 k-points) on 16 vCPUs (AMD EPYC).", "r²SCAN single point with band energies, 3 runs (72 atoms, 18 k-points): from 9 s (bands at 15 k-points) to 21 s (bands at 47 k-points) on 16 vCPUs, summing to 44 s.", "r²SCAN+SOC single point with band energies (72 atoms, 18 k-points, with a search for the band edges over many further k-points): 25 s on 16 vCPUs (AMD EPYC).", "Together these used 23 vCPU-minutes."]}}